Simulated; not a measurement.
{"formula": "GeSe", "space_group": "Pnma", "property": "the electronic permittivity and Born charges in a chosen functional, on the same structure", "method": {"name": "the electrons' response, starting from the crystal as relaxed in r²SCAN+rVV10", "program": "our DFT code", "settings": {"functional": "pbesol"}, "run_in": "PBEsol", "as_run": ["Our DFT code calculated the response to a field by perturbation theory in PBEsol, on the structure from r²SCAN+rVV10."], "by_quantity": ["birefringence: PBEsol, on the structure from r²SCAN+rVV10, of the electrons alone, at long wavelengths; in size", "electronic permittivity: PBEsol, on the structure from r²SCAN+rVV10", "refractive index: PBEsol, on the structure from r²SCAN+rVV10, of the electrons alone, at long wavelengths"], "in_general": "Perturbation theory in the chosen functional, with no U, gives the electrons' response to a uniform field, with local fields and exchange and correlation. The structure and magnetic order stay the ground state's, so a difference between functionals is the electrons' alone. Against about 20 crystals' measurements, the mean permittivity in PBEsol was typically 10% high, in r²SCAN 4% high and in HSE06 2% off, more at narrow gaps. Our DFT code, or in a repeat VASP, gives the permittivity and the Born charges, and our own scripts impose the crystal's symmetry and the charges' sum rule, and take square roots for the indices."}, "notes": ["Our DFT code calculated the response to a field by perturbation theory in PBEsol, on the structure from r²SCAN+rVV10."], "structure": {"cell": {"a": 10.957, "b": 3.798, "c": 4.547}, "sites": [["Ge", "4c", 0.1242, 0.25, 0.1164], ["Se", "4c", 0.3518, 0.25, 0.9896]], "relaxed_in": "r²SCAN+rVV10", "starting_structure": "a measured one from the Crystallography Open Database"}, "values": {"electronic_permittivity_in_PBEsol": 15.22, "refractive_index_in_PBEsol": 3.901, "birefringence_in_PBEsol": 0.139}, "notes_on_the_results": {"notes": ["Electronic permittivity ε∞, with the ions held: 14.79 along a, 15.88 along b and 14.99 along c, with a mean of 15.22. Well below the gap and above the vibrations, the mean gives a refractive index of 3.901, and the birefringence is 0.139. Light that passes straight through the layers has indices of 3.872 and 3.985, which differ by 0.112.", "Born charges in e, as means over directions: Ge +2.60 (principal values +2.04, +2.82 and +2.95), Se −2.60 (principal values −3.24, −2.95 and −1.61)."]}, "run_times": {"this_calculation": ["Our DFT code, PBEsol single point (8 atoms, 120 k-points): 8 s on 4 vCPUs (Intel Xeon).", "Our DFT code, PBEsol DFPT permittivity and Born charges with their ground state (8 atoms, 120 k-points, 288-point k-mesh for the field's response in a reduced basis): 1.9 min on 16 vCPUs (AMD EPYC).", "Together these used 31 vCPU-minutes."]}}